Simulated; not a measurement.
{"formula": "ScPt2Sn", "space_group": "Fm-3m", "property": "orbital make-up of the electronic states", "method": {"name": "r²SCAN, with Löwdin's projections of the states", "program": "our DFT code", "known_error": "In our tests on 61 crystals, our DFT code and VASP agreed within 0.05 eV on a centre and 1 point on a share nine times in ten, but another choice of orbitals often changes a share by 10 to 60% of itself, and typically moves a centre by 0.1 eV, or by 0.3 for an early metal's d and 0.7 for a metal's p."}, "notes": ["Our DFT code projects the states on free atoms' orbitals, made orthogonal by Löwdin's method, and our own script averages over energy, so counts and shares are approximate.", "A shell's centre is the mean energy of the middle 80% of its filled states, over all its element's atoms, and its marks are the means around their 10% and 90% points. Its count includes its share of the bonds, so a formally empty shell has one too.", "Energies are from the Fermi level, and states are counted down to −12 eV, or −17 for Sc 3d, Sn 5s and Sn 5p. A shell may have gaps between its marks, so its centre is a mean and needn't be a level. Weight in a distant band can pull a mark far out, and the centre too.", "Densities of states are of both spins, and are converged to about 5%, except beside narrow peaks and in dips. Those at the Fermi level are averaged over about 0.1 eV, so beside a steep edge they take in its tail.", "The rest of the states lies in shells that aren't named, such as most elements' outer s, or in no orbital, as between the atoms. Most metals' empty p shells aren't projected on, so their neighbours' counts and shares take in part of that weight.", "The d shell of Sc is wide enough to take in part of the neighbours' states, so its weight in the filled states and at the Fermi level can be too high.", "These states are calculated without spin–orbit coupling, which would split Pt 5d and Sn 5p.", "The remaining notes are on the crystal's structure and ground state.", "A real form can lie above another if it is made at high pressure or temperature. DFT can also misrank two forms, as r²SCAN puts rutile above anatase, and hcp Co above bcc."], "caution": "The crystal's structure or ground state is in some doubt; see the notes after the results.", "structure": {"cell": {"a": 6.569}, "sites": [["Sc", "4a", 0, 0, 0], ["Pt", "8c", 0.25, 0.25, 0.25], ["Sn", "4b", 0.5, 0.5, 0.5]], "relaxed_in": "r²SCAN", "starting_structure": "a measured one from the Crystallography Open Database"}, "values": {"filled_shells": {"Sc 3d": {"electrons_per_atom": 1.8, "centre_eV": -3.12, "lower_mark_eV": -6.4, "upper_mark_eV": -0.4}, "Pt 5d": {"electrons_per_atom": 9.1, "centre_eV": -3.63, "lower_mark_eV": -5.3, "upper_mark_eV": -1.8}, "Sn 5s": {"electrons_per_atom": 1.4, "centre_eV": -8.55, "lower_mark_eV": -10.2, "upper_mark_eV": -2.0}, "Sn 5p": {"electrons_per_atom": 2.9, "centre_eV": -4.4, "lower_mark_eV": -6.7, "upper_mark_eV": -0.8}}, "states_at_the_fermi_level_per_eV_per_atom": 0.47, "mean_states_per_eV_per_atom_in_ranges_from_the_fermi_level": {"−1.5 to 0 eV": 0.52, "−0.3 to 0 eV": 0.46, "0 to 0.3 eV": 0.49, "0 to 1.5 eV": 0.42}, "shares_at_the_fermi_level_percent": {"Pt 5d": 34, "Sc 3d": 28, "Sn 5p": 20, "Sn 5s": 4, "the rest": 15}, "states_at_the_fermi_level_per_eV_per_atom_of_its_element": {"Sc 3d": 0.52, "Pt 5d": 0.31, "Sn 5s": 0.067, "Sn 5p": 0.37}}, "ground_state": {"method": "r²SCAN", "program": "our DFT code", "energy_above_hull_meV_per_atom": 97, "magnetic_order": "none"}, "notes_on_the_results": {"notes": ["Within 1.5 eV of the Fermi level the density of states, per eV and atom and averaged over about 0.1 eV, is highest (1.09) at −1.10 eV. It stays above half of that from −1.23 to −0.73 eV. Within 1.5 eV of the Fermi level it is lowest (0.10) at −1.45 eV.", "The remaining notes are on the crystal's structure and ground state.", "Another structure of this formula, one built by analogy with a form of YPt₂Sn, in space group P6_3/mmc, lies 81 meV per atom below the crystal."]}, "run_times": {"this_property": ["Our DFT code, r²SCAN single point with density of states (4 atoms, 9×9×9 k-mesh, 17×17×17 k-mesh for the density of states): 11 s on 4 vCPUs (AMD EPYC)."]}}